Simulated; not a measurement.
{"formula": "Sr5Fe3W2O15", "space_group": "I4/m", "property": "magnetic moments under pressure", "method": {"name": "r²SCAN+U (U = 2.5 eV on Fe and 3 eV on W), from cells of slightly less and more volume with the shape and atoms relaxed, at 0 K", "program": "dft", "known_error": "In our tests of r²SCAN on three strongly magnetic metals, the net moment's fall with pressure was within 12% of the measured one in two of them, but three times too small in YFe₂, and in 29 crystals whose d ln m/d ln V was 1 or more, another meta-GGA found no magnetic order in half, and typically differed by a factor of two in the rest."}, "notes": ["The values leave out spin–orbit coupling.", "The remaining notes are on the crystal's structure and ground state.", "r²SCAN+U can choose the wrong magnetic order, or give one to a crystal that really has none."], "caution": "Some of these results are doubtful; see the notes after them.", "values": {"hydrostatic_bulk_modulus_GPa": 156}, "structure": {"cell": {"a": 12.448, "c": 7.999}, "sites": [["Sr", "4d", 0, 0.5, 0.25], ["Sr", "16i", 0.095, 0.1922, 0.2387], ["Fe", "2a", 0, 0, 0], ["Fe", "2b", 0, 0, 0.5], ["Fe", "8h", 0.1029, 0.7018, 0], ["W", "8h", 0.2003, 0.4005, 0], ["O", "4e", 0, 0, 0.2558], ["O", "8h", 0.0632, 0.333, 0], ["O", "8h", 0.0671, 0.853, 0], ["O", "8h", 0.1293, 0.5389, 0], ["O", "8h", 0.272, 0.2651, 0], ["O", "8h", 0.3372, 0.473, 0], ["O", "16i", 0.0989, 0.6989, 0.2599]], "relaxed_in": "r²SCAN+U (U = 2.5 eV on Fe and 3 eV on W)", "starting_structure": "a guess, made by putting other elements into another crystal's structure, and relaxing or resizing it with learned potentials"}, "ground_state": {"method": "r²SCAN+U", "program": "dft", "energy_above_hull_meV_per_atom": 8, "magnetic_order": "ferrimagnetic", "kind_of_order_is_decided_in_this_method": false}, "notes_on_the_results": {"notes": ["With 2% less and more volume (steps of 0.02 in ln V), and the shape and atoms relaxed, in the same magnetic order, the pressure changes by +3.27 and −2.98 GPa, which is a bulk modulus of 156 GPa. Each 1% of volume changes a by 0.36% and c by 0.29%.", "The integral of the spin density's size, which is 0.55 μB per atom, changes by +0.18% when squeezed and by −0.17% when stretched, so d ln m/d ln V is −0.09. The net moment doesn't change.", "Its elastic constants didn't settle whether the structure is mechanically stable, and these results are for it with its symmetry kept.", "The remaining notes are on the crystal's structure and ground state.", "The magnetic order is undecided, since the lowest states are too close to rank with confidence.", "The crystal comes out as a metal with its U, which suits insulators: a U favours moments, and an order of charges or orbitals that would open a gap can be missed."]}, "run_times": {"this_property": ["r²SCAN+U relaxation in a fixed cell, 5 runs (50 atoms, 160 k-points, spin-polarised): from 95 s (1 step) to 5.9 min (6 steps) on 16 vCPUs, summing to 17 min."]}}